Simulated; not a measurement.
{"material": "amorphous Ga₆₀Sn₁₆In₁₃Zn₁₁ oxide", "family": "amorphous oxide semiconductors", "design": {"base": "Ga", "second": "In", "second_percent": 13, "third": "Zn", "third_percent": 11, "fourth": "Sn", "fourth_percent": 16}, "nominal_atomic_percent": {"Ga": 23.76, "In": 5.15, "O": 60.4, "Sn": 6.34, "Zn": 4.36}, "method": "One cell of this glass, which learned potentials quenched from the melt and DFT then relaxed. One cell's values scatter about the glass's. Springs kept the hot anions from pairing. So fast a quench leaves more disorder than a real glass has, and the composition may really crystallise or unmix. VASP then calculated the cells in r²SCAN+rVV10 at one k-point, without spin. A cell counts as relaxed if no force is over 0.15 eV/Å. A learned potential proposes how the ions follow a strain or a field, and directions in which it slides are pinned. That can leave one cell's modulus a fifth too high. The moduli are Voigt's averages, an upper bound. Neighbours are counted within 1.32 times the cation's usual distance to its three nearest anions, and their means are over the cations. The mean bond length averages each kind of bond's median. The formation energy is from the elements' crystals and molecules, whose runs had their own cutoff and k-meshes, with no correction. The electrons' responses are plain r²SCAN's. ε∞ is from our DFT code, by perturbation theory on a 3×3×3 mesh, with the cells as VASP had relaxed them. The ions' part of κ is VASP's, with Born charges from a finite field at one k-point. The spectrum is VASP's, of independent electrons on a 3×3×3 mesh, with the empty bands raised by HSE06's shift. Tauc's line is fitted where α is 30,000 to 200,000 per cm, and no gap is given where it ends well below the cells' lowest transitions. The index is at 633 nm, from our DFT code's ε∞, with that spectrum's dispersion.", "check_against_measurements": {"summary": "Against measurements on dense films and bulk glasses of oxides and oxynitrides, this method's mean error, and its root-mean-square error in a change, were: density 1% low and 5% (45 cases); Young's modulus 18% low and 21% (29 cases); index 1% high and 3% (34 cases); dielectric constant κ 3% low and 37% (76 cases); Tauc gap 13% low and 23% (31 cases, and 1 with no value). Over amorphous materials of all sorts, they were 1% high and 2% for 50 bond lengths, and 1% high and 13% for 53 coordination numbers. No formation energy or thermal conductivity was compared. Those cases had ε∞ from VASP's finite field at one k-point, so the index and κ with our DFT code's ε∞ haven't been compared with measurements.", "properties": {"density": {"bar": "met", "least_change_taken_as_resolved": "12%"}, "Young's modulus": {"bar": "missed, with an error in a change of 21% (23% among films), against a bar of 11% and 64% for predicting no change", "least_change_taken_as_resolved": "26%"}, "refractive index": {"bar": "missed, with an error in a change of 4.1% among films, against a bar of 3.5% and 19% for predicting no change", "least_change_taken_as_resolved": "7%"}, "dielectric constant κ": {"bar": "missed, with an error in a change of 37% (45% among films), against a bar of 15% and 90% for predicting no change", "least_change_taken_as_resolved": "57%"}, "mean bond length": {"bar": "missed, with an error in a change of 2.7% among films, against a bar of 2% and 22% for predicting no change", "least_change_taken_as_resolved": "4%"}, "mean coordination number": {"bar": "missed, with an error in a change of 13% (15% among films), against a bar of 10% and 69% for predicting no change", "least_change_taken_as_resolved": "17%"}}}, "atoms_in_the_cell": {"Ga": 23, "In": 5, "O": 58, "Sn": 6, "Zn": 4}, "density_g_per_cm3": 5.948, "youngs_modulus_gpa": 129.281, "mean_coordination": 5.0, "mean_bond_length_angstrom": 1.987, "formation_energy_ev_per_atom": -1.913, "static_dielectric_constant": 13.429, "refractive_index": 2.024, "bulk_modulus_gpa": 114.614, "shear_modulus_gpa": 49.268, "electronic_dielectric_constant": 3.951, "hse06_gap_between_levels_at_gamma_ev": 3.089, "failures": [], "structure_from_the_learned_potential": {"cubic_cell_side_angstrom": 10.468, "positions_angstrom": {"Ga": [[6.637, 7.93, 8.832], [7.551, 9.558, 0.868], [9.138, 7.717, 7.352], [2.165, 0.58, 9.949], [0.732, 6.34, 4.566], [9.963, 0.95, 2.123], [4.671, 9.277, 0.588], [3.109, 4.655, 5.444], [1.747, 2.902, 1.154], [5.955, 4.25, 5.296], [9.261, 6.633, 10.225], [0.401, 8.291, 2.068], [4.816, 3.972, 0.342], [3.786, 8.16, 3.941], [7.899, 9.848, 4.066], [5.891, 6.677, 1.959], [2.818, 0.22, 6.837], [4.088, 2.535, 7.745], [6.444, 1.541, 9.56], [1.703, 8.219, 9.728], [6.476, 7.422, 5.301], [0.941, 2.593, 6.774], [6.127, 9.996, 6.989]], "In": [[10.459, 3.525, 3.647], [0.484, 9.697, 5.219], [9.436, 10.369, 8.966], [1.309, 5.896, 7.804], [8.19, 1.935, 6.435]], "O": [[1.138, 4.462, 2.081], [2.965, 4.116, 0.372], [2.541, 6.729, 3.53], [9.302, 4.788, 0.102], [4.94, 2.579, 9.4], [7.937, 8.042, 4.34], [6.955, 10.161, 2.555], [2.886, 6.241, 6.414], [8.005, 8.961, 9.573], [8.288, 3.9, 7.659], [0.818, 9.833, 9.609], [2.919, 1.356, 0.989], [3.183, 9.402, 10.08], [0.643, 3.996, 8.08], [0.187, 7.981, 3.902], [9.565, 5.415, 4.047], [7.154, 0.809, 8.011], [10.219, 6.48, 6.399], [2.547, 9.584, 4.449], [0.523, 2.187, 10.435], [4.484, 4.472, 4.331], [9.781, 9.392, 6.963], [1.499, 7.286, 0.949], [0.94, 10.007, 1.973], [9.034, 0.181, 0.72], [1.416, 1.003, 5.912], [0.042, 7.261, 8.996], [1.123, 1.897, 2.813], [5.433, 7.247, 3.63], [2.625, 1.359, 8.353], [5.388, 3.847, 7.102], [6.13, 8.058, 0.653], [3.926, 9.218, 2.289], [9.216, 7.643, 1.358], [2.775, 3.283, 6.662], [7.015, 5.671, 5.894], [4.851, 8.349, 5.749], [4.497, 5.79, 1.249], [9.871, 3.0, 5.63], [2.386, 8.978, 7.191], [5.919, 3.026, 1.567], [5.214, 9.132, 8.377], [4.59, 0.909, 6.646], [9.528, 0.211, 3.905], [5.432, 6.567, 8.274], [7.962, 2.475, 10.106], [2.733, 6.876, 8.985], [1.379, 4.647, 4.9], [7.338, 5.573, 2.186], [9.0, 2.708, 2.331], [8.069, 6.537, 8.705], [7.283, 8.261, 6.954], [9.84, 1.666, 7.91], [5.94, 0.23, 0.316], [6.905, 2.75, 4.967], [4.291, 1.343, 3.42], [6.981, 0.198, 5.456], [6.42, 4.754, 10.14]], "Sn": [[6.675, 4.999, 8.172], [3.896, 7.694, 7.488], [2.663, 0.35, 2.795], [7.733, 3.847, 1.197], [2.585, 5.758, 1.721], [9.68, 3.22, 9.257]], "Zn": [[5.417, 1.444, 4.902], [8.607, 6.743, 3.084], [9.019, 4.891, 5.938], [5.738, 1.206, 2.148]]}}, "structure_relaxed_by_dft": {"cubic_cell_side_angstrom": 10.443, "positions_angstrom": {"Ga": [[6.596, 7.868, 8.863], [7.56, 9.474, 0.887], [9.108, 7.705, 7.335], [2.084, 0.623, 9.939], [0.728, 6.337, 4.555], [9.939, 0.961, 2.12], [4.648, 9.267, 0.536], [3.119, 4.656, 5.401], [1.754, 2.907, 1.166], [5.958, 4.231, 5.256], [9.225, 6.639, 10.194], [0.376, 8.306, 2.045], [4.797, 3.957, 0.356], [3.785, 8.148, 3.922], [7.894, 9.82, 4.08], [5.875, 6.656, 1.947], [2.815, 0.207, 6.837], [4.077, 2.526, 7.73], [6.445, 1.537, 9.558], [1.676, 8.227, 9.661], [6.459, 7.405, 5.307], [0.959, 2.578, 6.766], [6.13, 9.955, 7.011]], "In": [[10.441, 3.524, 3.646], [0.492, 9.676, 5.213], [9.362, 10.359, 8.927], [1.311, 5.882, 7.772], [8.2, 1.914, 6.4]], "O": [[1.111, 4.477, 2.06], [2.939, 4.118, 0.329], [2.535, 6.722, 3.501], [9.292, 4.789, 0.103], [4.941, 2.579, 9.381], [7.957, 8.019, 4.397], [6.923, 10.07, 2.57], [2.874, 6.248, 6.369], [8.019, 8.879, 9.556], [8.271, 3.865, 7.643], [0.758, 9.825, 9.582], [2.94, 1.367, 0.992], [3.132, 9.413, 10.039], [0.659, 3.992, 8.076], [0.182, 7.98, 3.875], [9.536, 5.401, 4.039], [7.189, 0.784, 8.025], [10.207, 6.474, 6.37], [2.553, 9.562, 4.441], [0.538, 2.162, 10.417], [4.493, 4.482, 4.273], [9.734, 9.392, 6.926], [1.445, 7.281, 0.915], [0.945, 10.017, 1.957], [8.991, 0.192, 0.726], [1.437, 1.0, 5.877], [0.027, 7.252, 8.942], [1.145, 1.913, 2.823], [5.45, 7.254, 3.62], [2.587, 1.382, 8.328], [5.391, 3.807, 7.062], [6.095, 8.0, 0.595], [3.916, 9.197, 2.257], [9.136, 7.677, 1.356], [2.784, 3.292, 6.631], [7.004, 5.655, 5.896], [4.828, 8.338, 5.743], [4.472, 5.757, 1.268], [9.863, 2.993, 5.615], [2.35, 8.938, 7.194], [5.916, 2.999, 1.571], [5.18, 9.09, 8.399], [4.602, 0.885, 6.664], [9.514, 0.233, 3.909], [5.394, 6.512, 8.238], [7.96, 2.485, 10.091], [2.729, 6.851, 8.972], [1.381, 4.636, 4.878], [7.328, 5.56, 2.194], [8.987, 2.708, 2.331], [8.039, 6.485, 8.669], [7.238, 8.246, 6.968], [9.848, 1.669, 7.887], [5.949, 0.209, 0.318], [6.916, 2.733, 4.93], [4.299, 1.335, 3.431], [6.978, 0.201, 5.467], [6.407, 4.75, 10.129]], "Sn": [[6.654, 4.958, 8.153], [3.883, 7.667, 7.472], [2.668, 0.361, 2.795], [7.725, 3.843, 1.204], [2.55, 5.773, 1.681], [9.671, 3.217, 9.237]], "Zn": [[5.419, 1.426, 4.911], [8.58, 6.744, 3.103], [9.003, 4.876, 5.939], [5.74, 1.169, 2.147]]}}, "run_times": ["r²SCAN response to a field in our DFT code, 4 runs (96 to 99 atoms): 25 to 28 s each on one H100."]}